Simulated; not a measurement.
{"formula": "C11H13F3O7", "space_group": "P2_1", "property": "relaxed structure and formation energy", "method": {"name": "r²SCAN+rVV10", "program": "dft", "known_error": "On molecular and organic crystals with hydrogen in our tests, none with a Hubbard U, it put 14 formation energies 0.1 eV per atom below their measured enthalpies, and made volumes 5% too small, on average. Its competing phases and elements may have used any of our builds. Put on one zero, their energies agreed within 0.13 meV per atom in nine of ten, but about one magnetic run in fifty ended in another state."}, "notes": ["The hull is built from a list of measured and predicted phases of these elements, in the same method. Most of those were relaxed by a learned potential and then loosely by DFT, which in a few left the potential's cell as it was.", "The formation energy leaves out zero-point energy, which matters with so much hydrogen.", "The cohesive energy is relative to free atoms, and not to free molecules.", "An organic compound can lie far above the hull and still keep, since its bonds change only over high barriers.", "The groups are judged by their atoms' distances, and leave out bonds to metals.", "A label such as C1 counts that element's sites, in the structure's order.", "The formation energy is relative to graphite, H₂ molecules, O₂ molecules and F₂ molecules.", "Our list of phases has no other structure of this formula, so none was compared.", "In a crystal of molecules, the gap in r²SCAN+rVV10 was typically 35 to 45% narrower than by G₀W₀ in our tests."], "structure": {"cell": {"a": 5.483, "b": 13.574, "c": 8.95, "beta": 103.07}, "sites": [["C", "2a", -0.0011, 0, 0.4456], ["C", "2a", -0.0105, 0.1728, 0.4332], ["C", "2a", 0.0274, 0.9903, 0.2815], ["C", "2a", 0.0251, 0.1762, 0.2694], ["C", "2a", 0.0935, 0.8285, 0.1954], ["C", "2a", 0.089, 0.339, 0.1856], ["C", "2a", 0.1474, 0.0818, 0.2319], ["C", "2a", 0.2526, 0.0864, 0.8403], ["C", "2a", 0.2926, 0.7542, 0.1933], ["C", "2a", 0.2903, 0.4122, 0.1827], ["C", "2a", 0.323, 0.0791, 0.0103], ["H", "2a", 0.1584, 0.6865, 0.8072], ["H", "2a", 0.2072, 0.1634, 0.8122], ["H", "2a", 0.1566, 0.4771, 0.7928], ["H", "2a", 0.1782, 0.9953, 0.5295], ["H", "2a", 0.2196, 0.6961, 0.1117], ["H", "2a", 0.0887, 0.0417, 0.7929], ["H", "2a", 0.221, 0.4689, 0.0978], ["H", "2a", 0.3475, 0.0831, 0.2855], ["H", "2a", 0.3434, 0.4453, 0.2969], ["H", "2a", 0.3542, 0.7233, 0.3084], ["H", "2a", 0.4544, 0.7893, 0.1641], ["H", "2a", 0.4099, 0.0651, 0.7925], ["H", "2a", 0.4552, 0.3766, 0.1588], ["O", "2a", 0.1333, 0.8506, 0.8624], ["O", "2a", 0.128, 0.5887, 0.5346], ["O", "2a", 0.127, 0.3202, 0.8626], ["O", "2a", 0.1153, 0.0781, 0.0687], ["O", "2a", 0.1927, 0.91, 0.2745], ["O", "2a", 0.1904, 0.2546, 0.2548], ["O", "2a", 0.4665, 0.5779, 0.9112], ["F", "2a", 0.1515, 0.7485, 0.5389], ["F", "2a", 0.1521, 0.427, 0.5229], ["F", "2a", 0.2176, 0.1817, 0.5336]], "relaxed_in": "r²SCAN+rVV10", "before_relaxation": {"source": "a measured one from the Crystallography Open Database", "space_group": "P2_1", "cell": {"a": 5.6, "b": 13.903, "c": 9.208, "beta": 103.04}, "sites": [["C", "2a", 0.0003, 0, 0.4403], ["C", "2a", 0.01, 0.1685, 0.4444], ["C", "2a", 0.0295, 0.9954, 0.2813], ["C", "2a", 0.0388, 0.1763, 0.2849], ["C", "2a", 0.0948, 0.8398, 0.1898], ["C", "2a", 0.1039, 0.3388, 0.2142], ["C", "2a", 0.154, 0.0856, 0.2419], ["C", "2a", 0.2641, 0.0882, 0.8626], ["C", "2a", 0.2912, 0.7683, 0.1838], ["C", "2a", 0.3036, 0.4088, 0.2073], ["C", "2a", 0.3282, 0.0889, 0.0266], ["H", "2a", 0.1244, 0.6872, 0.7841], ["H", "2a", 0.1249, 0.1314, 0.8267], ["H", "2a", 0.1329, 0.4859, 0.7892], ["H", "2a", 0.1626, 0.9921, 0.5116], ["H", "2a", 0.2165, 0.7083, 0.1395], ["H", "2a", 0.2197, 0.0227, 0.8271], ["H", "2a", 0.2491, 0.4523, 0.1226], ["H", "2a", 0.3322, 0.0841, 0.2916], ["H", "2a", 0.3431, 0.4463, 0.2999], ["H", "2a", 0.3867, 0.7556, 0.285], ["H", "2a", 0.3994, 0.794, 0.1231], ["H", "2a", 0.405, 0.11, 0.8247], ["H", "2a", 0.4497, 0.3738, 0.1951], ["O", "2a", 0.1121, 0.8511, 0.827], ["O", "2a", 0.1131, 0.5859, 0.5308], ["O", "2a", 0.1199, 0.332, 0.8696], ["O", "2a", 0.125, 0.087, 0.0834], ["O", "2a", 0.1906, 0.9172, 0.2717], ["O", "2a", 0.2012, 0.2539, 0.2735], ["O", "2a", 0.4686, 0.5903, 0.8962], ["F", "2a", 0.1189, 0.7418, 0.5183], ["F", "2a", 0.1592, 0.4301, 0.5375], ["F", "2a", 0.237, 0.1707, 0.5403]]}}, "values": {"formation_energy_eV_per_atom": -0.677, "energy_above_hull_meV_per_atom": 235, "cohesive_energy_eV_per_atom": 4.73, "band_gap_eV": 5.56, "gap_is_direct": false, "least_direct_gap_eV": 5.64, "density_g_per_cm3": 1.61, "volume_Å3_per_atom": 9.54, "magnetic_order": "none", "covalent_groups_of_non_metals_per_formula_unit": {"C11H13F3O7": 1}, "dimensions_of_bonding": 0, "is_polar": true, "nearest_neighbours_Å": {"C–H": 1.08, "C–O": 1.21, "C–F": 1.34}, "neighbours": {"C1": "1 H at 1.10 Å, 1 F at 1.36 Å, 1 O at 1.42 Å and 1 C at 1.52 Å", "C2": "2 F at 1.34 and 1.37 Å, 1 O at 1.37 Å and 1 C at 1.52 Å", "C3, C4 and C7": "1 H at 1.09 Å, 1 O at 1.42 to 1.43 Å and 2 C at 1.52 Å", "C5, C6 and C11": "2 O (1 at 1.21 and 1 at 1.36 Å) and 1 C at 1.49 Å", "C8, C9 and C10": "3 H at 1.08 to 1.09 Å and 1 C at 1.49 Å", "H1, H2, H3, H4, H5, H6, H7, H8, H9, H10, H11, H12 and H13": "1 C at 1.08 to 1.10 Å", "O1, O3 and O7": "1 C at 1.21 Å", "O2, O4, O5 and O6": "2 C at 1.36 to 1.43 Å (114 to 118° apart)", "F1, F2 and F3": "1 C at 1.34 to 1.37 Å"}, "lowest_mixture_of_other_formulas": [{"formula": "(H3O)F", "space_group": "Pnma", "share_of_atoms": 0.441, "formation_energy_eV_per_atom": -1.363, "structure_is_from": "the Materials Project"}, {"formula": "C", "share_of_atoms": 0.294}, {"formula": "H2O", "space_group": "R-3", "share_of_atoms": 0.176, "formation_energy_eV_per_atom": -1.067, "structure_is_from": "the Materials Project"}, {"formula": "CO2", "space_group": "Pa-3", "share_of_atoms": 0.088, "formation_energy_eV_per_atom": -1.384, "structure_is_from": "the Materials Project"}], "energy_above_that_mixture_meV_per_atom": 235}, "measured": ["Measured at 180 K: a = 5.600 Å, b = 13.903 Å, c = 9.208 Å and β = 103.04° (Journal of the American Chemical Society, 2011; COD 4106909). The relaxed volume is 7.1% smaller. In the measured cell, the relaxed fractional coordinates put the farthest atom 0.79 Å from its measured place."], "notes_on_the_results": {"notes": ["DFT reaches this structure both by itself and after a learned potential has taken the relaxation's first steps. No distortion of lower symmetry was looked for, except any that an order of spins or orbitals brings, so the crystal may be unstable against one.", "Its volume ends 7% smaller than in the measured structure from which it began. The calculation leaves out thermal and zero-point expansion.", "The strongest bonds, judged by their lengths, form separate C₁₁H₁₃O₇F₃ groups, and the shortest contact between those is H–O at 2.24 Å. Between atoms other than H it is F–F at 2.92 Å.", "No moments survive from a start with parallel spins.", "The band gap is indirect, from the zone-boundary point k = (0, 0, 0.5) to the zone-boundary point k = (0.5, 0, 0). The least direct gap lies at the zone-boundary point k = (0.5, 0, 0). Here k is in the reciprocal axes of the conventional cell."]}, "run_times": {"relaxation_and_ground_state": ["The learned potential PET-MAD, first guess at the structure, which DFT may not use (68 atoms): 56 s on 4 vCPUs (AMD EPYC).", "r²SCAN+rVV10 single point, 2 runs (68 atoms, spin-polarised): 38 s (12 k-points) and 70 s (20 k-points) on 16 vCPUs (Intel Xeon).", "r²SCAN+rVV10 relaxation, 3 runs (68 atoms): from 47 s (12 k-points, 17 steps) to 58 s (72 k-points, 2 steps) on 16 vCPUs, summing to 2.7 min.", "r²SCAN+rVV10 single point with band energies, 3 runs (68 atoms, 16 k-points): from 26 s (bands at 43 k-points) to 48 s (bands at 93 k-points) on 16 vCPUs (AMD EPYC), summing to 1.8 min.", "Together these used 1.7 vCPU-hours."]}}